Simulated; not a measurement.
{"formula": "Tl2PdI2Br2", "space_group": "Pmm2", "property": "electric field gradients and quadrupole couplings", "method": {"name": "r²SCAN+rVV10", "program": "dft", "known_error": "In our tests on 74 crystals, 83 quadrupole couplings of various elements lay typically 10% from the measured ones, and within 25% four times in five, though small ones can be far off."}, "notes": ["The gradients are for atoms at rest. Vzz is the tensor's principal value of largest size. A coupling is the size of eQVzz/h, for the isotope's tabulated quadrupole moment Q (Stone, IAEA, INDC(NDS)-0833, 2021). A site's number counts its element's sites in the structure's order.", "Spin–orbit coupling is left out, which can move the gradients at and beside Tl and I. In our tests it moved some heavy elements' by next to nothing, and Bi's in Bi₂Se₃ by over half.", "We haven't compared a gradient at Tl1 and Tl2 with measurement, so the known error doesn't cover it."], "caution": "Some of these results are doubtful; see the notes after them.", "values": {"sites": {"Tl1": {"Vzz_1e21_V_per_m2": -2.87, "asymmetry": 0.66}, "Tl2": {"Vzz_1e21_V_per_m2": -2.64, "asymmetry": 0.89}, "Pd": {"Vzz_1e21_V_per_m2": null}, "I": {"Vzz_1e21_V_per_m2": 52.8, "asymmetry": 0.0, "isotope": "127I", "quadrupole_coupling_size_MHz": 878, "highest_NQR_line_MHz": 264}, "Br": {"Vzz_1e21_V_per_m2": 28.3, "asymmetry": 0.13, "Vzz_axis": "towards a neighbouring Pd", "isotope": "79Br", "quadrupole_coupling_size_MHz": 211, "highest_NQR_line_MHz": 106}}}, "structure": {"cell": {"a": 4.346, "b": 7.659, "c": 7.642}, "sites": [["Tl", "1a", 0, 0, 0], ["Tl", "1b", 0, 0.5, 0.4511], ["Pd", "1c", 0.5, 0, 0.4744], ["I", "2h", 0.5, 0.2401, 0.7149], ["Br", "2h", 0.5, 0.2297, 0.2442]], "relaxed_in": "r²SCAN+rVV10", "starting_structure": "a calculated one from the Open Quantum Materials Database"}, "ground_state": {"method": "r²SCAN+rVV10", "program": "dft", "energy_above_hull_meV_per_atom": 57, "magnetic_order": "none"}, "notes_on_the_results": {"notes": ["In 10²¹ V/m², Vzz comes out as −16.6 (asymmetry 0.00) at Pd. That isn't given as a value, since it's what is left of large parts that cancel, on which our codes have disagreed.", "Among the atoms of Br, Vzz lies along 2 different directions.", "By Löwdin's projections, Br's p orbital along the axis of Vzz holds 1.65 electrons, and the two across it 1.84 each on average. These counts move charge from anions to cations, so they compare only between sites with like neighbours, and to about 0.03 electron. In our tests an imbalance of under 0.2 electron followed the gradient poorly.", "Where the asymmetry is near 1, Vzz's sign and axis say little.", "The remaining notes are on the crystal's structure and ground state.", "In our tests on compounds of Rh, Ir, Pd, Pt or Au with oxygen or a halogen, so narrow a gap in r²SCAN+rVV10 was typically 45 to 65% narrower than HSE06's, which may itself be too wide."]}, "run_times": {"this_property": ["r²SCAN+rVV10 single point with electric field gradients (7 atoms, 160 k-points): 35 s on 4 vCPUs (Intel Xeon).", "r²SCAN+rVV10 single point (7 atoms, 160 k-points): 48 s on 4 vCPUs (Intel Xeon).", "Together these used 5.5 vCPU-minutes."]}}